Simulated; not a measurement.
{"formula": "ZnWO3F2", "space_group": "Cmcm", "property": "refractive index and optical absorption", "method": {"name": "r²SCAN by independent particles, moved to HSE06's gap, without excitons, local fields, phonons or spin–orbit coupling", "program": "dft", "known_error": "In our tests on 54 crystals with direct gaps over 1.2 eV, it missed the refractive index measured below the gap by 3% on average, while Abbe numbers were about a quarter too high, and absorption near the edge was often only half the measured."}, "notes": ["If p, d or f levels of W form a band edge, spin–orbit coupling mixes them, which can brighten a weak or forbidden transition, though not one that parity forbids, and can shrink the spread between polarisations.", "The onsets share the error of HSE06's gap. In our tests on 35 oxides of early transition metals to which it gave over 4 eV, HSE06's gap was always wider than the measured one, mostly an edge of absorption, by 1.0 eV on average.", "Coordinates of k are in the reciprocal axes of the conventional cell.", "The remaining notes are on the crystal's structure and ground state.", "In a wide-gap oxide of Ti, V, Nb, Ta, Mo or W, the gap in r²SCAN is typically 0 to 15% below the measured edge of absorption, by our tests."], "values": {"refractive_index_at_long_wavelengths": 1.91, "electronic_permittivity": 3.63, "refractive_index_at_589_nm": 1.95, "refractive_index_at_589_nm_by_polarisation": {"along a": 1.98, "along b": 1.88, "along c": 1.97}, "birefringence_at_long_wavelengths": 0.083, "birefringence_at_589_nm": 0.097, "abbe_number": 32, "onset_of_direct_absorption_at_1_per_μm_eV": 5.27, "onset_above_band_gap_eV": 0.2, "onset_of_direct_absorption_at_10_per_μm_eV": 5.83, "direct_absorption_at_589_nm_per_μm": 0, "efficiency_of_an_ideal_solar_cell_0.5_μm_thick_by_direct_absorption_percent": 0.0}, "structure": {"cell": {"a": 3.655, "b": 10.042, "c": 9.627}, "sites": [["Zn", "4a", 0, 0, 0], ["W", "4c", 0, 0.2686, 0.25], ["O", "4c", 0, 0.8136, 0.25], ["O", "8f", 0, 0.157, 0.11], ["F", "8f", 0, 0.4296, 0.1095]], "relaxed_in": "r²SCAN", "starting_structure": "a calculated one from the Open Quantum Materials Database"}, "ground_state": {"method": "r²SCAN", "program": "dft", "energy_above_hull_meV_per_atom": 14, "magnetic_order": "none"}, "notes_on_the_results": {"notes": ["Every transition is moved up by 1.17 eV, which makes the least direct gap 5.19 eV, as in HSE06. The band gap in HSE06 is 5.06 eV, and without phonons nothing is absorbed between the two.", "The transition across r²SCAN's least direct gap, at the zone-boundary point k = (0, 1, 0), is weak: its Kane energy 2|p|²/m is 0.40 eV, as a mean over polarisations (1.2 along a, 0.00 along b and 0.00 along c). The first transition at that point whose mean Kane energy is 1 eV or more lies 0.72 eV higher.", "Some polarisation reaches 1 per μm at 5.20 eV, and at 5.71 eV all of them do, a spread of 0.52 eV. By axis, it is first reached at 5.20 eV along a, 5.59 eV along b and 5.71 eV along c.", "Up to 12 eV, the mean ε₂, smoothed, has peaks of 8.7 at 6.5 eV, 4.8 at 7.9 eV and 4.4 at 11.3 eV.", "The remaining notes are on the crystal's structure and ground state.", "The crystal's relaxation began in space group P2_1/m with 14 atoms in the primitive cell, and ended within 0.03 Å of the higher symmetry of space group Cmcm."]}, "run_times": {"this_property": ["HSE06 single point with band energies (14 atoms, 30 k-points, bands at 10 k-points): 14 s on 16 vCPUs (AMD EPYC).", "r²SCAN single point with independent-particle optics, 2 runs (14 atoms, 96 k-points): 17 s (1 k-point for the optics, 34 empty bands) and 4.9 min (50 empty bands) on 4 vCPUs (AMD EPYC).", "Together these used 24 vCPU-minutes."]}}